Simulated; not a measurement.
{"material": "amorphous Hf₀.₇Ta₀.₃O₁.₃₁N₀.₅₆ on monolayer MoS₂", "family": "amorphous insulators on monolayer channels", "design": {"channel": "MoS2", "host": "Hf", "guest": "Ta", "share": 0.3, "nitrogen": 0.3}, "what": "one periodic stack of amorphous Hf₀.₇Ta₀.₃O₁.₃₁N₀.₅₆ and monolayer MoS₂, with two interfaces", "formula": "Hf28Mo12Ta12H8N24O54S24", "method": "A stack is periodic, with one perfect trigonal prismatic sheet of 12 formula units between the two faces of a film of the insulator. The film was melted and quenched alone by the learned potential PET-MAD, with every mass set to 25 u, and four hydrogens on each face, which extra anions balance (two H₂O in an oxide). Restraints kept it within 21 Å, the anions apart, and each hydrogen on an anion near its face. That potential, with D3's dispersion, laid the sheet on the film and set the stack's height. Then r²SCAN+rVV10 relaxed its atoms for up to about eight steps at Γ, and r²SCAN at one other k-point lined up the sheet and the film's middle by the potentials at their atoms. The insulator's edges are medians over 6 cells of the glass alone, which PET-MAD quenched and r²SCAN relaxed. They are from PBE0 with 1/ε∞ of exact exchange, in one snapshot of PET-MAD's zero-point and 300 K vibrations. The sheet is cut from the 2H crystal, as r²SCAN+rVV10 relaxes that. Its edges are the free sheet's in HSE06, each moved as spin–orbit coupling moves r²SCAN's. The code is our DFT code, but for the crystal, the spin–orbit shifts and the glass's ε∞, which are VASP's.", "check_against_measurements": {"summary": "This method failed its check, against 20 barriers for holes by photoemission on MoS₂ and WS₂ of one or more layers. A change of insulator was 1.31 eV off (root mean square), where 0.5 was allowed and predicting no change gives 1.28. The values were 1.0 eV off, and the worst, one each of TiO₂ and ZnO, 2.5 eV. Three changes of channel on silica were 0.95 eV off, against 0.57. Six conduction edges by internal photoemission were from 0.4 eV too low to 1.4 eV too high. These figures are from before hydrogen was tethered to the anions in the melt. The channel's gap, which the barrier for electrons subtracts, is unchecked, as are the density, the permittivity and the bonds.", "properties": {}}, "caveats": ["The barriers rest on the dipoles of the film's faces, which the potential and the assumed amount of hydrogen set, and the standard errors leave that out. The potential feels no long-range field, and nothing keeps a film unpolarised. So a stack's barriers are for the film's middle, between faces whose own can differ by 2 eV. An insulator that is grown on a sheet may meet it quite differently, and its screening of the sheet's gap isn't included.", "A stack has a gap if r²SCAN gives it over 0.3 eV at its one k-point. The others are averaged in, and the mean is unsound if they are the majority.", "By our own rule, a cell is partly crystallised if its cations' strongest Bragg peak is over half a perfect crystal's. Glassy ones have 0.15 to 0.4 of it, and some lie between.", "The hybrid's gaps of these glasses can miss those of real films by about 2 eV either way. Silica's is 9.9 eV against a measured 8.9 (Afanas'ev and Stesmans, 2000).", "The quick quench leaves defects in some films, such as molecules of water, or silicon with under four anions."], "against_photoemission": "This very pair wasn't compared. In the check's HfO₂ on multilayer MoS₂, the barrier for holes is 0.19 eV above the median of 2 series of measurements (whose values span 0.2 eV). Nitrogen moves the valence edge, and this design may miss by another amount.", "this_stack": {"electron_barrier_ev": 1.317, "hole_barrier_ev": 0.574, "r2scan_gap_at_one_k_point_ev": 2.114}, "mean_of_all_stacks": {"electron_barrier_ev": 1.289, "hole_barrier_ev": 0.604, "percent_with_a_gap": 100.0}, "partly_crystallised": false, "strongest_bragg_peak_of_the_cations": 0.237, "closest_pair_across_without_hydrogen": {"atoms": "S–O", "angstrom": 2.88}, "hydrogens_on_no_anion": 0, "oxygens_with_two_or_more_hydrogens": 0, "quench_ps": 14.1, "structure_from_learned_potential": {"lattice_angstrom": [[11.0, 0.0, 0.0], [-5.5, 9.526, 0.0], [0.0, 0.0, 25.008]], "sites_fractional": [["Mo", 0.1707, 0.6767, 0.0689], ["S", 0.8362, 0.3431, 0.0065], ["S", 0.8369, 0.3444, 0.1303], ["Mo", 0.3362, 0.0098, 0.0684], ["S", 0.0048, 0.6769, 0.0062], ["S", 0.0033, 0.6774, 0.1306], ["Mo", 0.1704, 0.1767, 0.068], ["S", 0.8371, 0.8434, 0.006], ["S", 0.8372, 0.8439, 0.1304], ["Mo", 0.3367, 0.509, 0.0693], ["S", 0.0037, 0.1765, 0.0061], ["S", 0.0035, 0.1763, 0.1304], ["Mo", 0.504, 0.8437, 0.0688], ["S", 0.1724, 0.5115, 0.0074], ["S", 0.1699, 0.5097, 0.1312], ["Mo", 0.5027, 0.3428, 0.0682], ["S", 0.1705, 0.0099, 0.006], ["S", 0.169, 0.0111, 0.1299], ["Mo", 0.6714, 0.6772, 0.0684], ["S", 0.337, 0.3439, 0.0063], ["S", 0.3365, 0.3422, 0.1307], ["Mo", 0.8369, 0.0095, 0.0682], ["S", 0.5033, 0.6759, 0.0077], ["S", 0.5045, 0.6771, 0.1309], ["Mo", 0.6695, 0.1764, 0.0684], ["S", 0.3367, 0.8427, 0.0066], ["S", 0.3377, 0.8437, 0.1306], ["Mo", 0.837, 0.5105, 0.0681], ["S", 0.5028, 0.1763, 0.006], ["S", 0.503, 0.1768, 0.1305], ["Mo", 0.0034, 0.8435, 0.0681], ["S", 0.6699, 0.5099, 0.0061], ["S", 0.6697, 0.5103, 0.1299], ["Mo", 0.004, 0.3434, 0.0685], ["S", 0.67, 0.0097, 0.0063], ["S", 0.6714, 0.011, 0.1308], ["N", 0.7601, 0.3526, 0.3459], ["Hf", 0.9118, 0.2607, 0.6227], ["O", 0.7168, 0.7472, 0.8083], ["N", 0.358, 0.5084, 0.6745], ["Ta", 0.1384, 0.9907, 0.2886], ["O", 0.3424, 0.4435, 0.8009], ["O", 0.7482, 0.7118, 0.4537], ["Ta", 0.2537, 0.2345, 0.802], ["O", 0.1002, 0.8342, 0.4615], ["Ta", 0.5482, 0.5924, 0.6535], ["O", 0.869, 0.0369, 0.3685], ["N", 0.2187, 0.226, 0.3943], ["Hf", 0.5356, 0.101, 0.6186], ["O", 0.3261, 0.9133, 0.5364], ["N", 0.1206, 0.6816, 0.5851], ["Hf", 0.2116, 0.914, 0.6014], ["O", 0.6631, 0.5953, 0.7177], ["O", 0.5354, 0.8166, 0.3728], ["Hf", 0.2755, 0.6194, 0.6175], ["O", 0.1353, 0.5411, 0.8037], ["N", 0.4768, 0.2924, 0.3226], ["O", 0.6173, 0.0118, 0.4755], ["O", 0.179, 0.0271, 0.8211], ["N", 0.3568, 0.1196, 0.6158], ["Hf", 0.7169, 0.4549, 0.6771], ["N", 0.0151, 0.0292, 0.4676], ["Hf", 0.9774, 0.1725, 0.7525], ["O", 0.9817, 0.3125, 0.3616], ["Hf", 0.1243, 0.7468, 0.3844], ["O", 0.1274, 0.3008, 0.4914], ["O", 0.0185, 0.3771, 0.9071], ["N", 0.4519, 0.8891, 0.6361], ["O", 0.5978, 0.5037, 0.8465], ["O", 0.122, 0.4205, 0.6176], ["O", 0.4836, 0.6636, 0.5904], ["O", 0.6153, 0.4649, 0.3964], ["O", 0.0859, 0.8909, 0.6679], ["O", 0.081, 0.21, 0.8241], ["O", 0.2429, 0.6722, 0.6945], ["O", 0.2797, 0.3307, 0.5766], ["O", 0.7251, 0.9851, 0.2778], ["Hf", 0.0168, 0.1881, 0.4203], ["O", 0.2004, 0.1895, 0.2789], ["Ta", 0.796, 0.8913, 0.3153], ["N", 0.9471, 0.9051, 0.2755], ["O", 0.8728, 0.4273, 0.6457], ["Ta", 0.5725, 0.2507, 0.3763], ["O", 0.5903, 0.2345, 0.5507], ["Hf", 0.7035, 0.2023, 0.7519], ["O", 0.3449, 0.9069, 0.8767], ["O", 0.8465, 0.6377, 0.6305], ["Hf", 0.736, 0.2064, 0.5121], ["O", 0.3311, 0.5404, 0.4306], ["N", 0.1694, 0.9441, 0.3591], ["O", 0.741, 0.4165, 0.755], ["O", 0.7942, 0.8673, 0.5575], ["Hf", 0.7054, 0.8444, 0.7392], ["Hf", 0.926, 0.9159, 0.6354], ["O", 0.2896, 0.1615, 0.5065], ["O", 0.8444, 0.192, 0.6962], ["O", 0.4565, 0.7133, 0.8858], ["Hf", 0.9072, 0.4147, 0.4086], ["O", 0.363, 0.5098, 0.3262], ["O", 0.8478, 0.6031, 0.5202], ["Hf", 0.6315, 0.8768, 0.5928], ["Hf", 0.5099, 0.6301, 0.8281], ["N", 0.2312, 0.9145, 0.245], ["Ta", 0.6768, 0.5214, 0.468], ["N", 0.8733, 0.2572, 0.7998], ["Hf", 0.7444, 0.5415, 0.3259], ["O", 0.818, 0.2638, 0.2479], ["Ta", 0.925, 0.5571, 0.5831], ["O", 0.2841, 0.612, 0.5311], ["O", 0.9635, 0.7405, 0.7725], ["O", 0.4141, 0.2343, 0.8341], ["N", 0.4658, 0.7144, 0.7612], ["O", 0.8719, 0.516, 0.8505], ["O", 0.897, 0.3779, 0.5514], ["O", 0.8811, 0.246, 0.4539], ["N", 0.0173, 0.1348, 0.6199], ["O", 0.1103, 0.3513, 0.7156], ["Hf", 0.9158, 0.8333, 0.5017], ["O", 0.9194, 0.6179, 0.3697], ["Hf", 0.0974, 0.9304, 0.7474], ["O", 0.6165, 0.2293, 0.6807], ["Hf", 0.4192, 0.8582, 0.7192], ["Hf", 0.3193, 0.4631, 0.5027], ["Ta", 0.5068, 0.9595, 0.4142], ["N", 0.2095, 0.182, 0.7294], ["N", 0.0543, 0.9292, 0.5666], ["Hf", 0.7927, 0.1798, 0.3175], ["N", 0.5911, 0.0858, 0.3544], ["Hf", 0.1121, 0.1385, 0.5416], ["N", 0.5592, 0.4386, 0.6256], ["Hf", 0.2103, 0.2948, 0.6582], ["Hf", 0.4442, 0.2891, 0.5643], ["N", 0.5083, 0.4571, 0.5044], ["Ta", 0.9716, 0.4213, 0.8406], ["Hf", 0.217, 0.0535, 0.4352], ["O", 0.5642, 0.1225, 0.8101], ["O", 0.0646, 0.5802, 0.4449], ["O", 0.7204, 0.3554, 0.4553], ["O", 0.431, 0.1, 0.4271], ["Ta", 0.358, 0.6516, 0.3711], ["Ta", 0.3196, 0.3171, 0.331], ["O", 0.6938, 0.6942, 0.3254], ["O", 0.209, 0.6573, 0.3366], ["N", 0.697, 0.8146, 0.6569], ["Hf", 0.7839, 0.5911, 0.7987], ["N", 0.3214, 0.7959, 0.425], ["N", 0.3095, 0.9412, 0.7544], ["N", 0.7233, 0.0996, 0.5849], ["Ta", 0.3709, 0.035, 0.8223], ["O", 0.7827, 0.5224, 0.2516], ["N", 0.9189, 0.9666, 0.7291], ["O", 0.633, 0.9832, 0.7396], ["Hf", 0.2135, 0.7359, 0.4994], ["Hf", 0.2631, 0.5393, 0.7464], ["H", 0.2043, 0.8733, 0.2079], ["H", 0.3206, 0.9169, 0.2563], ["H", 0.8161, 0.3504, 0.244], ["H", 0.7652, 0.5463, 0.2166], ["H", 0.4656, 0.7051, 0.924], ["H", 0.3782, 0.8407, 0.882], ["H", 0.027, 0.2977, 0.9183], ["H", 0.5399, 0.4, 0.8484]]}, "structure_after_r2scan": {"lattice_angstrom": [[11.0, 0.0, 0.0], [-5.5, 9.526, 0.0], [0.0, 0.0, 25.008]], "sites_fractional": [["Mo", 0.1667, 0.7137, 0.0724], ["S", 0.833, 0.3794, 0.0089], ["S", 0.833, 0.3822, 0.1331], ["Mo", 0.3328, 0.0469, 0.0727], ["S", 0.0009, 0.7148, 0.0092], ["S", 0.9976, 0.7122, 0.1336], ["Mo", 0.1659, 0.2135, 0.0729], ["S", 0.8327, 0.8808, 0.01], ["S", 0.8333, 0.8801, 0.1352], ["Mo", 0.3321, 0.5465, 0.0731], ["S", 0.9989, 0.2119, 0.0108], ["S", 0.999, 0.2143, 0.1354], ["Mo", 0.5001, 0.8813, 0.0728], ["S", 0.1672, 0.5476, 0.0101], ["S", 0.1651, 0.5465, 0.1352], ["Mo", 0.4988, 0.3797, 0.0722], ["S", 0.1668, 0.0478, 0.01], ["S", 0.1656, 0.0469, 0.1349], ["Mo", 0.6669, 0.714, 0.0725], ["S", 0.3318, 0.3802, 0.0102], ["S", 0.3328, 0.3799, 0.1353], ["Mo", 0.8324, 0.0466, 0.073], ["S", 0.4992, 0.7137, 0.0114], ["S", 0.5002, 0.714, 0.1353], ["Mo", 0.6663, 0.2138, 0.072], ["S", 0.3335, 0.8807, 0.0103], ["S", 0.3336, 0.8803, 0.1349], ["Mo", 0.8325, 0.5467, 0.0708], ["S", 0.4987, 0.213, 0.0098], ["S", 0.5002, 0.2139, 0.135], ["Mo", 0.9996, 0.8808, 0.0721], ["S", 0.6647, 0.5468, 0.0092], ["S", 0.6664, 0.5465, 0.1338], ["Mo", 0.9995, 0.3805, 0.072], ["S", 0.6664, 0.0466, 0.01], ["S", 0.6664, 0.0482, 0.1353], ["N", 0.7581, 0.3597, 0.3419], ["Hf", 0.9192, 0.2533, 0.6219], ["O", 0.7194, 0.7314, 0.8082], ["N", 0.3664, 0.5028, 0.6729], ["Ta", 0.1067, 0.9608, 0.2949], ["O", 0.3472, 0.4317, 0.7995], ["O", 0.7584, 0.704, 0.4501], ["Ta", 0.2589, 0.2229, 0.7999], ["O", 0.1083, 0.8257, 0.46], ["Ta", 0.5554, 0.583, 0.6509], ["O", 0.8515, 0.997, 0.3843], ["N", 0.2096, 0.2115, 0.3929], ["Hf", 0.543, 0.0926, 0.6168], ["O", 0.3307, 0.9036, 0.534], ["N", 0.128, 0.6731, 0.584], ["Hf", 0.2175, 0.9047, 0.5997], ["O", 0.6671, 0.5874, 0.7161], ["O", 0.5483, 0.8217, 0.3667], ["Hf", 0.2839, 0.6114, 0.6158], ["O", 0.1406, 0.5309, 0.803], ["N", 0.4476, 0.2622, 0.3187], ["O", 0.6273, 0.0118, 0.4711], ["O", 0.1843, 0.0147, 0.8188], ["N", 0.364, 0.1109, 0.6144], ["Hf", 0.7232, 0.4458, 0.6767], ["N", 0.0237, 0.0211, 0.4682], ["Hf", 0.985, 0.1624, 0.75], ["O", 0.9648, 0.2887, 0.357], ["Hf", 0.1368, 0.7377, 0.383], ["O", 0.1333, 0.2916, 0.4896], ["O", 0.0263, 0.3598, 0.9054], ["N", 0.459, 0.8804, 0.6343], ["O", 0.5989, 0.4873, 0.8457], ["O", 0.1301, 0.4126, 0.6166], ["O", 0.4922, 0.6554, 0.5884], ["O", 0.6158, 0.4552, 0.3935], ["O", 0.0926, 0.8808, 0.6668], ["O", 0.0864, 0.1983, 0.8229], ["O", 0.2511, 0.6639, 0.6934], ["O", 0.2877, 0.3246, 0.5745], ["O", 0.7503, 0.995, 0.2818], ["Hf", 0.0096, 0.1712, 0.4206], ["O", 0.1599, 0.1559, 0.2796], ["Ta", 0.7623, 0.87, 0.3286], ["N", 0.9108, 0.8444, 0.2995], ["O", 0.8806, 0.4211, 0.6458], ["Ta", 0.5671, 0.2502, 0.3695], ["O", 0.5949, 0.2246, 0.5483], ["Hf", 0.7089, 0.1904, 0.7508], ["O", 0.3475, 0.8916, 0.8754], ["O", 0.8508, 0.6293, 0.6302], ["Hf", 0.744, 0.2023, 0.5107], ["O", 0.3514, 0.5419, 0.4284], ["N", 0.1815, 0.9348, 0.359], ["O", 0.7441, 0.405, 0.7545], ["O", 0.8001, 0.8567, 0.5553], ["Hf", 0.71, 0.8285, 0.7383], ["Hf", 0.9327, 0.907, 0.6345], ["O", 0.2965, 0.1529, 0.5049], ["O", 0.852, 0.1839, 0.6952], ["O", 0.4551, 0.6945, 0.8862], ["Hf", 0.9076, 0.4087, 0.4048], ["O", 0.3467, 0.4885, 0.3231], ["O", 0.8523, 0.5938, 0.5199], ["Hf", 0.6399, 0.8679, 0.5907], ["Hf", 0.5132, 0.6162, 0.828], ["N", 0.1781, 0.8793, 0.243], ["Ta", 0.6832, 0.513, 0.4655], ["N", 0.8803, 0.2488, 0.7981], ["Hf", 0.7613, 0.5676, 0.3274], ["O", 0.7937, 0.2741, 0.2404], ["Ta", 0.9319, 0.5503, 0.5828], ["O", 0.2911, 0.6025, 0.5295], ["O", 0.9648, 0.7243, 0.7701], ["O", 0.42, 0.2212, 0.8314], ["N", 0.4716, 0.7036, 0.7616], ["O", 0.8771, 0.505, 0.8511], ["O", 0.9025, 0.3705, 0.552], ["O", 0.8921, 0.2485, 0.4537], ["N", 0.0257, 0.1276, 0.6197], ["O", 0.1197, 0.3427, 0.7142], ["Hf", 0.9234, 0.8235, 0.5], ["O", 0.928, 0.6144, 0.3731], ["Hf", 0.0998, 0.9145, 0.7463], ["O", 0.6232, 0.2197, 0.6794], ["Hf", 0.4274, 0.8485, 0.7179], ["Hf", 0.3249, 0.4545, 0.4997], ["Ta", 0.5129, 0.9629, 0.4114], ["N", 0.2109, 0.1703, 0.7278], ["N", 0.0604, 0.921, 0.5656], ["Hf", 0.7874, 0.1889, 0.3086], ["N", 0.5973, 0.0879, 0.351], ["Hf", 0.12, 0.1315, 0.5401], ["N", 0.563, 0.4249, 0.6255], ["Hf", 0.2216, 0.2887, 0.656], ["Hf", 0.4509, 0.2807, 0.5621], ["N", 0.515, 0.4483, 0.5026], ["Ta", 0.9777, 0.4114, 0.84], ["Hf", 0.2207, 0.0456, 0.4337], ["O", 0.5684, 0.1046, 0.8084], ["O", 0.0742, 0.5687, 0.4417], ["O", 0.7335, 0.3565, 0.4549], ["O", 0.4383, 0.0995, 0.4243], ["Ta", 0.3732, 0.6452, 0.367], ["Ta", 0.2952, 0.293, 0.3266], ["O", 0.6493, 0.6671, 0.3294], ["O", 0.221, 0.65, 0.3349], ["N", 0.7047, 0.8065, 0.6553], ["Hf", 0.7872, 0.5766, 0.7993], ["N", 0.3335, 0.7898, 0.4232], ["N", 0.3151, 0.9291, 0.7527], ["N", 0.732, 0.0922, 0.5827], ["Ta", 0.3752, 0.0213, 0.821], ["O", 0.7823, 0.5294, 0.2526], ["N", 0.9238, 0.9541, 0.7283], ["O", 0.6414, 0.9714, 0.7374], ["Hf", 0.2206, 0.7257, 0.4973], ["Hf", 0.2681, 0.5309, 0.7453], ["H", 0.1209, 0.8075, 0.2147], ["H", 0.271, 0.883, 0.2488], ["H", 0.7927, 0.3627, 0.2401], ["H", 0.7441, 0.5481, 0.2211], ["H", 0.4713, 0.6998, 0.9243], ["H", 0.3762, 0.8211, 0.8791], ["H", 0.0415, 0.2805, 0.9034], ["H", 0.5411, 0.3832, 0.8461]]}, "definitions": "The barrier for holes is the channel's valence edge less the insulator's, and that for electrons is the insulator's conduction edge less the channel's. By our own rule, the glass's valence edge passes over one filled level for every 20 anions, which in oxides usually puts it 0.2 to 0.7 eV under the highest, and with nitrogen can put it further. Its conduction edge passes over up to as many empty levels that are spread over fewer than ten atoms.", "run_times": ["r²SCAN and HSE06 on the channel in our DFT code, 2 runs (3 to 12 atoms): 8 to 30 s each on 16 vCPUs (AMD EPYC, Intel Xeon).", "melt, quench and vibrations of the glass with PET-MAD, 6 runs (106 atoms): 1,118 to 2,559 s each on 4 vCPUs (AMD EPYC, Intel Xeon).", "r²SCAN relaxation of the glass in our DFT code, 6 runs (106 atoms): 169 to 480 s each on 16 vCPUs (AMD EPYC).", "levels of the glass in our DFT code, once with HSE06 and twice with dielectric-dependent PBE0, 6 runs (106 atoms): 411 to 628 s each on 16 vCPUs (AMD EPYC).", "melt and quench of the film with PET-MAD, 16 runs (126 atoms): 1,849 to 2,715 s each on 4 vCPUs (AMD EPYC).", "relaxation of the sheet on the film with PET-MAD and D3, 16 runs (162 atoms): 341 to 681 s each on 4 vCPUs (AMD EPYC, Intel Xeon).", "r²SCAN+rVV10 relaxation of the stack in our DFT code, 16 runs (162 atoms): 91 to 191 s each on 16 vCPUs (AMD EPYC)."]}